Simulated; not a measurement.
{"formula": "Ge3N4", "space_group": "Fd-3m", "property": "point defect", "of": {"defect": "Si on N's site"}, "method": {"name": "HSE06 supercell at one k-point, with the atoms held where r²SCAN left them after a search in PBEsol, and corrected for its size", "program": "VASP 6.6.1, with our DFT code for the band gap and the permittivities, and pydefect 0.10.1 for the correction", "known_error": "Only two deep acceptors' levels were checked, which were 0.06 and 0.13 eV deeper than measured."}, "notes": ["VASP then ran HSE06 on six of the defect's structures and on the perfect cell, with the atoms held. Those are the states that were stable in r²SCAN or might become so, and the hybrid hasn't tested any other charge. The valence-band top is the perfect cell's highest level, moved by r²SCAN's step from its k-point to the true top, and the gap of 3.4 eV is HSE06's by our DFT code.", "The remaining notes are on the crystal's structure and ground state.", "The gap in r²SCAN is typically 20 to 30% too narrow, by our tests."], "caution": "Some of these results are doubtful; see the notes after them.", "values": {"host_band_gap_eV": 3.44, "stable_charges": [3, 1, 0, -1], "further_charges_may_be_stable": true, "transition_levels": [{"charges": "+3/+1", "above_valence_band_eV": 1.64, "below_conduction_band_eV": 1.8}, {"charges": "+1/0", "above_valence_band_eV": 2.94, "below_conduction_band_eV": 0.5}, {"charges": "0/-1", "above_valence_band_eV": 3.13, "below_conduction_band_eV": 0.31}]}, "structure": {"origin_choice": 2, "cell": {"a": 8.215}, "sites": [["Ge", "8a", 0.125, 0.125, 0.125], ["Ge", "16d", 0.5, 0.5, 0.5], ["N", "32e", 0.2581, 0.2581, 0.2581]], "relaxed_in": "r²SCAN", "starting_structure": "a calculated one from the Materials Project"}, "ground_state": {"method": "r²SCAN", "program": "our DFT code", "energy_above_hull_meV_per_atom": 108, "magnetic_order": "none"}, "notes_on_the_results": {"notes": ["Charges from +3 to −1 were calculated, in a supercell of 84 atoms whose images lie 10.1 Å apart. There, at one mean-value k-point, away from Γ, VASP relaxed 15 defect structures with PBEsol, and then, with r²SCAN, the best at each charge that the defect held. A relaxation stops, often at its first step in the second functional, once it is predicted to gain under 4 meV more in the first or 8 meV in the second, and that gain is counted. One that runs out of steps may have up to 50 meV left. The size correction (after Kumagai and Oba) uses a static permittivity of 14.8.", "As the Fermi level rises through the gap, the defect's charge goes from +3 to +1, then 0, then −1. (+3/+1) lies 1.64 eV above the valence-band top and 1.80 eV below the conduction-band bottom. It takes more than one electron at once, but there the charge +2 lies 0.03 eV higher, so near that a negative U isn't shown. (+1/0) lies 2.94 eV above the valence-band top and 0.50 eV below the conduction-band bottom. (0/−1) lies 3.13 eV above the valence-band top and 0.31 eV below the conduction-band bottom.", "Counting from the valence-band top, the study from r²SCAN's energies, in the same gap, has (+3/+2) at 1.62 eV; (+2/+1) at 1.70 eV; (+1/0) at 2.77 eV; (0/−1) unsettled at 3.33 eV. That study's energy at a charge of 0 isn't plain r²SCAN's, whose self-interaction tends to spread a carrier. The trapped electron's energy is taken from its orbital, as calculated in the same structure without that carrier. Not all of that study's levels are settled.", "At a charge of −1, it has 3 N at 1.83 to 1.87 Å and 2 Ge at 2.20 Å, where N had 4 Ge at 1.89 to 1.99 Å (of which 2 Ge are now 2.67 to 3.19 Å away), and lies 1.6 Å off the site. At a charge of 0, with one unpaired electron and 38% of the atoms' spin on one Ge, it has 3 N at 1.84 to 1.88 Å and 2 Ge at 2.19 Å, where N had 4 Ge at 1.89 to 1.99 Å (of which 2 Ge are now 2.65 to 3.26 Å away), and lies 1.6 Å off the site. At a charge of +1, it has 3 N at 1.86 Å and 2 Ge at 2.19 Å, where N had 4 Ge at 1.89 to 1.99 Å (of which 2 Ge are now 2.66 to 3.39 Å away), and lies 1.5 Å off the site. At a charge of +3, it has 2 N at 1.82 Å, where N had 4 Ge at 1.89 to 1.99 Å (of which 4 Ge are now 2.23 to 3.29 Å away), and lies 1.2 Å off the site.", "With self-interaction taken out, the study in r²SCAN traps an electron 0.67 eV from the conduction-band bottom, at a charge of 0. Methods can differ by half an eV or more on such a carrier, even on one structure.", "No charge more positive than +3 was calculated, though it may reach one, so a level may be missing. Only the nearest neighbours are listed, so longer bonds may be left out.", "The charge 0 is stable by only 0.09 eV, which is within this method's error, so it may not be stable at all. HSE06 often makes so wide a gap too narrow, by a few tenths of an eV or, in the widest, by over 2 eV, so levels may lie further from one edge or both than is given, and one just inside the true gap may be missed.", "The remaining notes are on the crystal's structure and ground state.", "The crystal lies 108 meV per atom above another structure of this formula, one from the Materials Project in space group P31c."]}, "run_times": {"this_property": ["Our DFT code, r²SCAN single point (14 atoms, 4×4×4 k-mesh): 5 s on 4 vCPUs (AMD EPYC).", "Our DFT code, HSE06 single point with band energies (14 atoms, 4×4×4 k-mesh, bands at 1 k-point): 16 s on 16 vCPUs (AMD EPYC).", "Our DFT code, r²SCAN single point with band energies (14 atoms, 5×5×5 k-mesh, bands at 4 k-points): 6 s on 4 vCPUs (AMD EPYC).", "Our DFT code, r²SCAN DFPT Γ-point phonons, permittivity and Born charges with their ground state (14 atoms, 5×5×5 k-mesh, further k-points of its own for the field's response): 42 s on 4 vCPUs (AMD EPYC 9R45).", "pydefect, finite-size charge corrections, 24 runs: 2 to 3 s each on 4 vCPUs, summing to 55 s.", "Its runs, timed or not, include those on the perfect crystal, and the semilocal search for the defect's structures."]}}